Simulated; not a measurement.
{"series": "Core levels after adsorption of HfCp2Me2 on hydroxylated crystalline oxides", "what_changes": "the oxide", "about": "These values are gathered from the members' own records, and the series may have further members that aren't given here. A pair of members is compared in the methods that have both. The methods disagree on it if two put it in opposite orders, each by more than any stated margin, and it's otherwise too close to tell if one is within that margin. Signs are counted likewise. A percentage is null where the mean size is within the margin. Agreement between methods doesn't show that they're right.", "quantities": [{"quantity": "Hf 4f7/2 binding energy from the clean face's vacuum level, in eV", "methods_and_checks": ["Plane-wave PAW DFT in VASP 6.6.1, as the difference of total energies with and without a core hole, corrected on a surface for the hole's periodic images. Each functional takes the same structure, which r²SCAN+rVV10 in our DFT code relaxed, mostly from a learned potential's proposal. Each element's binding energies are tied to one measured line, so the functionals' agreement on their size shows little, and it's their changes between members that test them. The runs have a frozen core, and on our test molecules r²SCAN's 2p shifts of Al, Si, P and S were on average 6 to 7% larger than all-electron PySCF's, by up to 0.6 eV, and some metals' were off by as large a share or more. A small shift whose initial- and final-state parts nearly cancel can be off by a larger one. A member with unlike atoms of an element gives the sort that its note names. Unless the quantity names an element, that atom can be of another element from one member to the next, as the one that binds comes first. Outside metals each face has its own zero, its vacuum level, so a change of binding energy between faces includes that of their potentials, and spectra wouldn't show it as it stands. Members can differ in their site and coverage, and their own records have the known errors."], "members": [{"member": "α-cristobalite SiO₂(101) with 4.9 single silanols per nm²", "note": "4f7/2 of Hf in HfCp2Me2 (which has no bond to the surface), bonded to 12 C; its sort is unchecked against measurements", "r²SCAN": 20.74, "HSE06": 20.56, "PBEsol": 20.55}, {"member": "hydroxylated monoclinic HfO₂(-111), with 2.3 terminal OH and 2.3 bridging OH per nm²", "note": "4f7/2 of Hf in HfCp2Me2, bonded to 12 C; its sort is unchecked against measurements", "r²SCAN": 21.01, "HSE06": 20.85, "PBEsol": 20.77}], "agreement": {"margin": 0.1, "all methods": {"on_each_member's_sign": {"agree": 2, "disagree": 0}, "on_each_pair's_order": {"agree": 1, "disagree": 0}}, "HSE06 against r²SCAN": {"on_each_member's_sign": {"agree": 2, "disagree": 0}, "on_each_pair's_order": {"agree": 1, "disagree": 0}, "mean_difference": -0.17, "mean_absolute_difference_as_percent_of_the_mean_size": 0.8, "mean_absolute_difference_in_changes_between_members_as_percent_of_their_mean_size": 7.4}, "PBEsol against r²SCAN": {"on_each_member's_sign": {"agree": 2, "disagree": 0}, "on_each_pair's_order": {"agree": 1, "disagree": 0}, "mean_difference": -0.215, "mean_absolute_difference_as_percent_of_the_mean_size": 1.0, "mean_absolute_difference_in_changes_between_members_as_percent_of_their_mean_size": 18.5}}}, {"quantity": "shift from free HfCp2Me2's Hf bonded to 12 C, in eV", "methods_and_checks": ["Plane-wave PAW DFT in VASP 6.6.1, as the difference of total energies with and without a core hole, corrected on a surface for the hole's periodic images. Each functional takes the same structure, which r²SCAN+rVV10 in our DFT code relaxed, mostly from a learned potential's proposal. Each element's binding energies are tied to one measured line, so the functionals' agreement on their size shows little, and it's their changes between members that test them. The runs have a frozen core, and on our test molecules r²SCAN's 2p shifts of Al, Si, P and S were on average 6 to 7% larger than all-electron PySCF's, by up to 0.6 eV, and some metals' were off by as large a share or more. A small shift whose initial- and final-state parts nearly cancel can be off by a larger one. A member with unlike atoms of an element gives the sort that its note names. Unless the quantity names an element, that atom can be of another element from one member to the next, as the one that binds comes first. Outside metals each face has its own zero, its vacuum level, so a change of binding energy between faces includes that of their potentials, and spectra wouldn't show it as it stands. Members can differ in their site and coverage, and their own records have the known errors."], "members": [{"member": "α-cristobalite SiO₂(101) with 4.9 single silanols per nm²", "note": "4f7/2 of Hf in HfCp2Me2 (which has no bond to the surface), bonded to 12 C; counted from free HfCp2Me2's Hf bonded to 12 C; its sort is unchecked against measurements", "r²SCAN": -0.22, "HSE06": -0.23, "PBEsol": -0.25}, {"member": "hydroxylated monoclinic HfO₂(-111), with 2.3 terminal OH and 2.3 bridging OH per nm²", "note": "4f7/2 of Hf in HfCp2Me2, bonded to 12 C; counted from free HfCp2Me2's Hf bonded to 12 C; its sort is unchecked against measurements", "r²SCAN": 0.05, "HSE06": 0.07, "PBEsol": -0.02}], "agreement": {"margin": 0.1, "all methods": {"on_each_member's_sign": {"agree": 1, "disagree": 0, "too_close_to_tell": 1}, "on_each_pair's_order": {"agree": 1, "disagree": 0}}, "HSE06 against r²SCAN": {"on_each_member's_sign": {"agree": 1, "disagree": 0, "too_close_to_tell": 1}, "on_each_pair's_order": {"agree": 1, "disagree": 0}, "mean_difference": 0.005, "mean_absolute_difference_as_percent_of_the_mean_size": 11.1, "mean_absolute_difference_in_changes_between_members_as_percent_of_their_mean_size": 11.1}, "PBEsol against r²SCAN": {"on_each_member's_sign": {"agree": 1, "disagree": 0, "too_close_to_tell": 1}, "on_each_pair's_order": {"agree": 1, "disagree": 0}, "mean_difference": -0.05, "mean_absolute_difference_as_percent_of_the_mean_size": 37.0, "mean_absolute_difference_in_changes_between_members_as_percent_of_their_mean_size": 14.8}}}, {"quantity": "C 1s binding energy from the clean face's vacuum level, in eV", "methods_and_checks": ["Plane-wave PAW DFT in VASP 6.6.1, as the difference of total energies with and without a core hole, corrected on a surface for the hole's periodic images. Each functional takes the same structure, which r²SCAN+rVV10 in our DFT code relaxed, mostly from a learned potential's proposal. Each element's binding energies are tied to one measured line, so the functionals' agreement on their size shows little, and it's their changes between members that test them. The runs have a frozen core, and on our test molecules r²SCAN's 2p shifts of Al, Si, P and S were on average 6 to 7% larger than all-electron PySCF's, by up to 0.6 eV, and some metals' were off by as large a share or more. A small shift whose initial- and final-state parts nearly cancel can be off by a larger one. A member with unlike atoms of an element gives the sort that its note names. Unless the quantity names an element, that atom can be of another element from one member to the next, as the one that binds comes first. Outside metals each face has its own zero, its vacuum level, so a change of binding energy between faces includes that of their potentials, and spectra wouldn't show it as it stands. Members can differ in their site and coverage, and their own records have the known errors."], "members": [{"member": "α-cristobalite SiO₂(101) with 4.9 single silanols per nm²", "note": "1s of C in HfCp2Me2 (which has no bond to the surface), bonded to H, 2 C and Hf; its sort is unchecked against measurements", "r²SCAN": 289.77, "HSE06": 289.83, "PBEsol": 289.82}, {"member": "hydroxylated monoclinic HfO₂(-111), with 2.3 terminal OH and 2.3 bridging OH per nm²", "note": "1s of C in HfCp2Me2, bonded to 3 H and Hf, and to Hf of the surface; its sort is unchecked against measurements", "r²SCAN": 288.59, "HSE06": 288.63, "PBEsol": 288.64}]}, {"quantity": "shift from free HfCp2Me2's C bonded to H, 2 C and Hf, in eV", "methods_and_checks": ["Plane-wave PAW DFT in VASP 6.6.1, as the difference of total energies with and without a core hole, corrected on a surface for the hole's periodic images. Each functional takes the same structure, which r²SCAN+rVV10 in our DFT code relaxed, mostly from a learned potential's proposal. Each element's binding energies are tied to one measured line, so the functionals' agreement on their size shows little, and it's their changes between members that test them. The runs have a frozen core, and on our test molecules r²SCAN's 2p shifts of Al, Si, P and S were on average 6 to 7% larger than all-electron PySCF's, by up to 0.6 eV, and some metals' were off by as large a share or more. A small shift whose initial- and final-state parts nearly cancel can be off by a larger one. A member with unlike atoms of an element gives the sort that its note names. Unless the quantity names an element, that atom can be of another element from one member to the next, as the one that binds comes first. Outside metals each face has its own zero, its vacuum level, so a change of binding energy between faces includes that of their potentials, and spectra wouldn't show it as it stands. Members can differ in their site and coverage, and their own records have the known errors."], "members": [{"member": "α-cristobalite SiO₂(101) with 4.9 single silanols per nm²", "note": "1s of C in HfCp2Me2 (which has no bond to the surface), bonded to H, 2 C and Hf; counted from free HfCp2Me2's C bonded to H, 2 C and Hf; its sort is unchecked against measurements", "r²SCAN": -0.37, "HSE06": -0.39, "PBEsol": -0.41}, {"member": "hydroxylated monoclinic HfO₂(-111), with 2.3 terminal OH and 2.3 bridging OH per nm²", "note": "1s of C in HfCp2Me2, bonded to H, 2 C and Hf; counted from free HfCp2Me2's C bonded to H, 2 C and Hf; its sort is unchecked against measurements", "r²SCAN": -0.1, "HSE06": -0.09, "PBEsol": -0.16}], "agreement": {"margin": 0.1, "all methods": {"on_each_member's_sign": {"agree": 1, "disagree": 0, "too_close_to_tell": 1}, "on_each_pair's_order": {"agree": 1, "disagree": 0}}, "HSE06 against r²SCAN": {"on_each_member's_sign": {"agree": 1, "disagree": 0, "too_close_to_tell": 1}, "on_each_pair's_order": {"agree": 1, "disagree": 0}, "mean_difference": -0.005, "mean_absolute_difference_as_percent_of_the_mean_size": 6.4, "mean_absolute_difference_in_changes_between_members_as_percent_of_their_mean_size": 11.1}, "PBEsol against r²SCAN": {"on_each_member's_sign": {"agree": 1, "disagree": 0, "too_close_to_tell": 1}, "on_each_pair's_order": {"agree": 1, "disagree": 0}, "mean_difference": -0.05, "mean_absolute_difference_as_percent_of_the_mean_size": 21.3, "mean_absolute_difference_in_changes_between_members_as_percent_of_their_mean_size": 7.4}}}, {"quantity": "shift from free HfCp2Me2's C bonded to 3 H and Hf, in eV", "methods_and_checks": ["Plane-wave PAW DFT in VASP 6.6.1, as the difference of total energies with and without a core hole, corrected on a surface for the hole's periodic images. Each functional takes the same structure, which r²SCAN+rVV10 in our DFT code relaxed, mostly from a learned potential's proposal. Each element's binding energies are tied to one measured line, so the functionals' agreement on their size shows little, and it's their changes between members that test them. The runs have a frozen core, and on our test molecules r²SCAN's 2p shifts of Al, Si, P and S were on average 6 to 7% larger than all-electron PySCF's, by up to 0.6 eV, and some metals' were off by as large a share or more. A small shift whose initial- and final-state parts nearly cancel can be off by a larger one. A member with unlike atoms of an element gives the sort that its note names. Unless the quantity names an element, that atom can be of another element from one member to the next, as the one that binds comes first. Outside metals each face has its own zero, its vacuum level, so a change of binding energy between faces includes that of their potentials, and spectra wouldn't show it as it stands. Members can differ in their site and coverage, and their own records have the known errors."], "members": [{"member": "α-cristobalite SiO₂(101) with 4.9 single silanols per nm²", "note": "1s of C in HfCp2Me2 (which has no bond to the surface), bonded to 3 H and Hf; counted from free HfCp2Me2's C bonded to 3 H and Hf; its sort is unchecked against measurements", "r²SCAN": -0.26, "HSE06": -0.27, "PBEsol": -0.28}, {"member": "hydroxylated monoclinic HfO₂(-111), with 2.3 terminal OH and 2.3 bridging OH per nm²", "note": "1s of C in HfCp2Me2, bonded to 3 H and Hf, and to Hf of the surface; counted from free HfCp2Me2's C bonded to 3 H and Hf; its sort is unchecked against measurements", "r²SCAN": 0.17, "HSE06": 0.18, "PBEsol": 0.08}], "agreement": {"margin": 0.1, "all methods": {"on_each_member's_sign": {"agree": 1, "disagree": 0, "too_close_to_tell": 1}, "on_each_pair's_order": {"agree": 1, "disagree": 0}}, "HSE06 against r²SCAN": {"on_each_member's_sign": {"agree": 2, "disagree": 0}, "on_each_pair's_order": {"agree": 1, "disagree": 0}, "mean_difference": 0.0, "mean_absolute_difference_as_percent_of_the_mean_size": 4.7, "mean_absolute_difference_in_changes_between_members_as_percent_of_their_mean_size": 4.7}, "PBEsol against r²SCAN": {"on_each_member's_sign": {"agree": 1, "disagree": 0, "too_close_to_tell": 1}, "on_each_pair's_order": {"agree": 1, "disagree": 0}, "mean_difference": -0.055, "mean_absolute_difference_as_percent_of_the_mean_size": 25.6, "mean_absolute_difference_in_changes_between_members_as_percent_of_their_mean_size": 16.3}}}]}